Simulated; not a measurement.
{"formula": "La2Ir2Al", "space_group": "C2/c", "property": "plasma frequency and Fermi velocity", "method": {"name": "r²SCAN", "program": "The DFT code and BoltzTraP2 26.3.1", "known_error": "In our tests on 28 metals, its plasma frequencies missed the measured ones by 13% in the median and were mostly too high, most of all in the magnets Fe and FeSn, at 1.7 and 2.6 times the measured."}, "notes": ["BoltzTraP2 interpolated the bands from 2014 irreducible k-points. The sums over the Fermi surface are at 300 K, without spin–orbit coupling. The plasma frequency is Drude's, unscreened. All electrons are taken to have one mean free path λ, which isn't calculated. Correlations that make electrons heavier are left out."], "structure": {"cell": {"a": 10.195, "b": 5.772, "c": 7.816, "beta": 103.38}, "sites": [["La", "8f", 0.1472, 0.1454, 0.1475], ["Ir", "8f", 0.1321, 0.3646, 0.5065], ["Al", "4e", 0, 0.613, 0.25]], "relaxed_in": "r²SCAN", "starting_structure": "a calculated one from the Alexandria database"}, "values": {"plasma_frequency_eV": 2.27, "rms_fermi_velocity_1e5_m_per_s": 3.32, "resistivity_times_mean_free_path_1e-16_ohm_m2": 33.9, "lowest_plasma_frequency_eV": 2.14, "highest_plasma_frequency_eV": 2.49, "resistivity_times_mean_free_path_along_best_axis_1e-16_ohm_m2": 28.6, "resistivity_times_mean_free_path_along_worst_axis_1e-16_ohm_m2": 38.7}, "ground_state": {"method": "r²SCAN", "program": "dft", "energy_above_hull_meV_per_atom": 0, "magnetic_order": "none"}, "notes_on_the_results": {"notes": ["The plasma frequency is 2.49 eV at 3° from c, 2.18 along b and 2.14 at 3° from the normal to the bc plane, with a root mean square of 2.27. On their own k-mesh, these sums have 0.40 states per eV and atom at the Fermi level.", "The resistivity times λ is 28.6 × 10⁻¹⁶ Ω m² at 2° from c, 36.1 along b and 38.7 at 2° from the normal to the bc plane, with a harmonic mean of 33.9."]}, "run_times": {"this_property": ["r²SCAN single point with band energies, 8 runs (10 atoms, 200 k-points): from 14 s (bands at 93 k-points) to 45 s (bands at 1,007 k-points) on 16 vCPUs (AMD EPYC), summing to 3.6 min.", "BoltzTraP2, band interpolation and Boltzmann transport, 4 runs (10 atoms, 6 bands): from 4 s (93 irreducible k-points) to 24 s (2,014 irreducible k-points) on 4 vCPUs (AMD EPYC), summing to 38 s.", "Together these used 60 vCPU-minutes."]}}